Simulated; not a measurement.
{"formula": "Sr3(BO3)P", "space_group": "P6_3/mmc", "property": "electric field gradients and quadrupole couplings", "method": {"name": "r²SCAN", "program": "dft", "known_error": "In our tests on 74 crystals, 83 quadrupole couplings of various elements lay typically 10% from the measured ones, and within 25% four times in five, though small ones can be far off."}, "notes": ["The gradients are for atoms at rest. Vzz is the tensor's principal value of largest size. A coupling is the size of eQVzz/h, for the isotope's tabulated quadrupole moment Q (Stone, IAEA, INDC(NDS)-0833, 2021). A site's number counts its element's sites in the structure's order.", "The remaining notes are on the crystal's structure and ground state.", "The gap in r²SCAN is typically 20 to 30% too narrow, by our tests."], "values": {"sites": {"Sr1": {"Vzz_1e21_V_per_m2": 4.64, "asymmetry": 0.0, "isotope": "87Sr", "quadrupole_coupling_size_MHz": 34.2, "highest_NQR_line_MHz": 5.71}, "Sr2": {"Vzz_1e21_V_per_m2": -2.29, "asymmetry": 0.0, "isotope": "87Sr", "quadrupole_coupling_size_MHz": 16.9, "highest_NQR_line_MHz": 2.81}, "B": {"Vzz_1e21_V_per_m2": 2.78, "asymmetry": 0.0, "Vzz_axis": "along c", "isotope": "11B", "quadrupole_coupling_size_MHz": 2.73, "highest_NQR_line_MHz": 1.36}, "P": {"Vzz_1e21_V_per_m2": -2.02, "asymmetry": 0.0}, "O": {"Vzz_1e21_V_per_m2": -5.18, "asymmetry": 0.62, "isotope": "17O", "quadrupole_coupling_size_MHz": 3.21, "highest_NQR_line_MHz": 0.904}}}, "structure": {"cell": {"a": 5.262, "c": 12.742}, "sites": [["Sr", "2b", 0, 0, 0.25], ["Sr", "4f", "1/3", "2/3", 0.6009], ["B", "2c", "1/3", "2/3", 0.25], ["P", "2a", 0, 0, 0], ["O", "6h", 0.4845, 0.969, 0.25]], "relaxed_in": "r²SCAN", "starting_structure": "a measured one from the Crystallography Open Database"}, "ground_state": {"method": "r²SCAN", "program": "dft", "energy_above_hull_meV_per_atom": 0, "magnetic_order": "none"}, "notes_on_the_results": {"notes": ["By Löwdin's projections, B's p orbital along the axis of Vzz holds 0.53 electrons, and the two across it 0.65 each on average. These counts move charge from anions to cations, so they compare only between sites with like neighbours, and to about 0.03 electron. So small an imbalance says little about the gradient."]}, "run_times": {"this_property": ["r²SCAN single point with electric field gradients (16 atoms, 147 k-points): 5 s on 4 vCPUs (AMD EPYC).", "r²SCAN single point (16 atoms, 147 k-points): 5 s on 4 vCPUs (AMD EPYC).", "Together these used 40 vCPU-seconds."]}}